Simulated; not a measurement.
{"formula": "HfNbMoIr", "space_group": "F-43m", "property": "optical response and colour of a metal", "method": {"name": "r²SCAN", "program": "dft", "known_error": "In our tests on 21 metals, its reflectance near 633 nm missed the measured one by 4 percentage points in the median, but by 19 to 28 in copper, TiN and AuAl₂, and in an earlier test by 38 in VN."}, "notes": ["The spectrum is that of independent particles, without local fields or spin–orbit coupling. The free electrons' damping isn't calculated, but taken as 0.1 eV. The transitions between bands are smeared by 0.1 eV, and their lifetimes, which would smooth peaks and dips, are left out.", "A reflectance is a flat surface's at normal incidence, and the colour is that of its mirror reflection in daylight. They and ε are means over polarisations. The film is free-standing and has that mean ε, and the sunlight is AM1.5G. The sphere is far smaller than the wavelength, and a value for a range is a mean over photon energy. The dip is the lowest clear local minimum from 390 to 750 nm, and its place is only rough.", "The lowest plasmon is taken as the first energy at which ε₁ rises through zero with an ε₂ under 2, or under 5 if that zero is sharp. The strongest peak of energy loss can lie far higher. Over 8 eV ε₁ often grazes zero, so the plasmon can be many eV wide, and another zero could have counted. Its energy hasn't been tested against measurement."], "structure": {"cell": {"a": 6.46}, "sites": [["Hf", "4a", 0, 0, 0], ["Nb", "4b", 0.5, 0.5, 0.5], ["Mo", "4c", 0.25, 0.25, 0.25], ["Ir", "4d", 0.75, 0.75, 0.75]], "relaxed_in": "r²SCAN", "starting_structure": "a calculated one from the Alexandria database"}, "values": {"unscreened_plasma_energy_of_free_electrons_eV": 3.4, "lowest_plasmon_eV": 14.48, "interband_onset_eV": null, "reflectance_percent": {"450 nm": 64, "550 nm": 57, "633 nm": 56, "650 nm": 57}, "permittivity_at_633_nm": {"ε1": 12, "ε2": 31}, "dip_in_reflectance": {"wavelength_nm": 600, "reflectance_percent": 56}, "interband_ε2": {"0.5 eV": 34, "0.75 eV": 35, "1 eV": 45, "1.25 eV": 34, "1.5 eV": 34, "2 eV": 30, "3 eV": 27, "5 eV": 13}, "colour_CIELAB": {"L*": 81, "a*": 0, "b*": -5, "C*": 5}, "sunlight_absorbed_by_an_opaque_piece_percent": 40, "daylight_through_a_10_nm_film_percent": 12, "absorption_of_a_small_sphere_in_water_um2_per_um3": {"400 to 700 nm": 7.1, "700 to 1350 nm": 3.0}, "mean_interband_ε2_from_800_to_2500_nm": 36}, "ground_state": {"method": "r²SCAN", "program": "dft", "energy_above_hull_meV_per_atom": 42, "magnetic_order": "none"}, "notes_on_the_results": {"notes": ["The mean ε₁ first rises through zero at 0.56 eV, but with an ε₂ of 35 that is too damped to count as a plasmon. The lowest zero that is sharp, or has little loss, is the plasmon at 14.48 eV.", "Up to 8 eV, the mean ε₂ of the transitions between bands has local peaks of 46 at 1.0 eV and 42 at 2.5 eV. It is already over 1 at 0.3 eV, the lowest energy that is looked at, so no onset is given. A clear window, in which it stays under 1 just above the plasmon, is looked for only where the plasmon lies under 5 eV.", "The absorption of a small sphere of it in water has no strong, clear peak between 0.5 and 5 eV, but rises to 41 μm² per μm³ by 5 eV. The sphere's plasmon needs ε₁ near −3.5 and a small ε₂."]}, "run_times": {"this_property": ["r²SCAN single point with independent-particle optics (4 atoms, 1,024 k-points, 77 bands, k·p interpolation between the k-points): 24 s on 4 vCPUs (AMD EPYC)."]}}